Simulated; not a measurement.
{"formula": "AgNiRhF6", "space_group": "P4_2nm", "property": "electronic permittivity and Born charges", "method": {"name": "HSE06 perturbation theory, with the ions held, on the structure from r²SCAN+U (U = 2.4 eV on Ni), in its magnetic order and averaged over that order's domains", "program": "dft", "known_error": "In our tests of HSE06 on 15 magnetic insulators, beside four in which it gave no value or didn't finish, the electronic permittivity was typically 6% from the measured one, and no crystal's mean error was much over 10%, except in two compounds of Eu, whose values were 20 and 51% too high."}, "notes": ["The indices and the reflectance, at normal incidence, hold well below the gap and above the vibrations, and the polarisability is by Clausius and Mossotti's relation. A single permittivity is a mean over directions, and the single index and the reflectance follow from the mean electronic permittivity. The principal indices are listed lowest first, and the birefringence is their spread.", "Tensors have x along a and y in the plane of a and b, and a Born tensor is that of the atom at its site's listed position, with a row for each direction of the field. An element's sites are numbered in the structure's order.", "The remaining notes are on the crystal's structure and ground state.", "In our tests on five chlorides and bromides, the gap in r²SCAN with a U was up to 1.5 eV too narrow. We have tested no fluoride, whose gap may be several eV too narrow.", "r²SCAN+U can choose the wrong magnetic order, or give one to a crystal that really has none."], "caution": "Some of these results are doubtful; see the notes after them.", "structure": {"cell": {"a": 4.942, "c": 9.668}, "sites": [["Ag", "2a", 0, 0, 0], ["Ni", "2a", 0, 0, 0.3302], ["Rh", "2a", 0, 0, 0.6682], ["F", "4c", 0.1732, 0.1732, 0.504], ["F", "4c", 0.2117, 0.2117, 0.8113], ["F", "4c", 0.2143, 0.2143, 0.1843]], "relaxed_in": "r²SCAN+U (U = 2.4 eV on Ni)", "starting_structure": "a calculated one from the Alexandria database"}, "values": {"electronic_permittivity": 2.98, "refractive_index": 1.73, "principal_refractive_indices": [1.723, 1.723, 1.73], "birefringence": 0.007, "reflectance_below_the_gap": 0.071, "electronic_polarisability_Å3_per_formula_unit": 11.2, "electronic_permittivity_tensor": [[2.97, 0, 0], [0, 2.97, 0], [0, 0, 2.99]], "born_charges_e": [{"site": "Ag", "mean": 1.39, "tensor": [[1.32, -0.05, 0], [-0.05, 1.32, 0], [0, 0, 1.52]]}, {"site": "Ni", "mean": 2.45, "tensor": [[2.38, -0.22, 0], [-0.22, 2.38, 0], [0, 0, 2.6]]}, {"site": "Rh", "mean": 2.97, "tensor": [[2.89, -0.34, 0], [-0.34, 2.89, 0], [0, 0, 3.14]]}, {"site": "F1", "mean": -1.05, "tensor": [[-0.79, -0.35, 0.32], [-0.35, -0.79, 0.32], [0.15, 0.15, -1.56]]}, {"site": "F2", "mean": -1.19, "tensor": [[-1.14, -0.66, -0.38], [-0.66, -1.14, -0.38], [-0.39, -0.39, -1.3]]}, {"site": "F3", "mean": -1.16, "tensor": [[-1.36, -0.88, 0.25], [-0.88, -1.36, 0.25], [0.15, 0.15, -0.77]]}]}, "ground_state": {"method": "r²SCAN+U", "program": "dft", "energy_above_hull_meV_per_atom": 82, "magnetic_order": "antiferromagnetic"}, "notes_on_the_results": {"notes": ["Where the gap without exact exchange is narrow or closed, as it is here, HSE06's electronic permittivity can be far off.", "The structure's stability wasn't tested in HSE06. In r²SCAN+U a vibration at Γ is imaginary, at 37i cm⁻¹."]}, "run_times": {"this_property": ["HSE06 single point (36 atoms, 12 k-points, spin-polarised): 2.9 min on 16 vCPUs (Intel Xeon).", "HSE06 DFPT permittivity and Born charges with their ground state (36 atoms, 12 k-points, further k-points of its own for the field's response, spin-polarised): 19 min on 32 vCPUs (Intel Xeon).", "Together these used 11 vCPU-hours."]}}